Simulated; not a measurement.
{"formula": "YVMnGe2", "space_group": "I-4m2", "property": "relaxed structure and formation energy", "method": {"name": "r²SCAN", "program": "dft", "known_error": "On magnetic metals in our tests, it missed measured formation enthalpies by 0.08 eV per atom and volumes by 2% on average. Its competing phases and elements may have used any of our builds. Put on one zero, their energies agreed within 0.13 meV per atom in nine of ten, but about one magnetic run in fifty ended in another state."}, "notes": ["A learned potential took the relaxation's first steps, and DFT finished it. No distortion of lower symmetry was looked for, except any that an order of spins or orbitals brings, so the crystal may be unstable against one.", "The hull is built from a list of measured and predicted phases of these elements, in the same method. Most of those were relaxed by a learned potential and then loosely by DFT, which in a few left the potential's cell as it was.", "In our tests the cohesive energies of 22 transition metals missed by 0.4 eV per atom on average, and a compound carries its elements' errors in proportion.", "The states at the Fermi level are averaged over about 0.1 eV.", "Our list of phases has no other structure of this formula, so none was compared.", "r²SCAN can give a metal moments that are too large, or that the real one lacks, and can choose the wrong order."], "structure": {"cell": {"a": 4.025, "c": 11.103}, "sites": [["Y", "2a", 0, 0, 0], ["V", "2c", 0, 0.5, 0.25], ["Mn", "2d", 0, 0.5, 0.75], ["Ge", "4e", 0, 0, 0.3879]], "relaxed_in": "r²SCAN", "before_relaxation": {"source": "a calculated one from the Alexandria database", "space_group": "I-4m2", "cell": {"a": 3.971, "c": 11.087}, "sites": [["Y", "2a", 0, 0, 0], ["V", "2c", 0, 0.5, 0.25], ["Mn", "2d", 0, 0.5, 0.75], ["Ge", "4e", 0, 0, 0.3859]]}}, "values": {"formation_energy_eV_per_atom": -0.613, "energy_above_hull_meV_per_atom": 0, "cohesive_energy_eV_per_atom": 4.57, "band_gap_eV": 0.0, "states_at_fermi_level_per_eV_per_atom": 0.69, "unenhanced_sommerfeld_coefficient_mJ_per_K2_per_mol_of_atoms": 1.61, "density_g_per_cm3": 6.28, "volume_Å3_per_atom": 17.98, "magnetic_order": "ferrimagnetic", "kind_of_order_is_decided_in_this_method": true, "net_moment_μB_per_formula_unit": 0.83, "dimensions_of_bonding": 3, "is_polar": false, "nearest_neighbours_Å": {"Ge–Ge": 2.49, "Mn–Ge": 2.53, "V–Ge": 2.53, "Y–Ge": 3.11}, "neighbours": {"Y": "8 Ge at 3.11 Å, 4 V at 3.43 Å and 4 Mn at 3.43 Å", "V": "4 Ge at 2.53 Å, 4 Mn at 2.85 Å and 4 Y at 3.43 Å", "Mn": "4 Ge at 2.53 Å, 4 V at 2.85 Å and 4 Y at 3.43 Å", "Ge": "1 Ge at 2.49 Å, 2 V at 2.53 Å, 2 Mn at 2.53 Å and 4 Y at 3.11 Å"}, "lowest_mixture_of_other_formulas": [{"formula": "YMn2Ge2", "space_group": "I4/mmm", "share_of_atoms": 0.4, "formation_energy_eV_per_atom": -0.588, "structure_is_from": "the Materials Project"}, {"formula": "V5Ge3", "space_group": "I4/mcm", "share_of_atoms": 0.32, "formation_energy_eV_per_atom": -0.422, "structure_is_from": "the Materials Project"}, {"formula": "YGe", "space_group": "Cmcm", "share_of_atoms": 0.16, "formation_energy_eV_per_atom": -0.977, "structure_is_from": "the Materials Project"}, {"formula": "YMnGe", "space_group": "P4/nmm", "share_of_atoms": 0.12, "formation_energy_eV_per_atom": -0.716, "structure_is_by_analogy": true}], "energy_above_that_mixture_meV_per_atom": -1}, "notes_on_the_results": {"notes": ["The formation energy is relative to hcp Y (ferromagnetic in r²SCAN, unlike the real metal; the moments lower that metal by about 40 meV per Y atom), bcc V, antiferromagnetic δ-Mn (lower in r²SCAN than its usual form) and diamond Ge.", "The YMnGe in the mixture lies 12 meV per atom below a measured form, which is in space group Pnma (COD 1533963)."]}, "run_times": {"relaxation_and_ground_state": ["The learned potential PET-OMat, first guess at the structure, which DFT may not use (5 atoms): 13 s on 4 vCPUs (AMD EPYC).", "r²SCAN single point (5 atoms, 100 k-points, spin-polarised): 77 s on 4 vCPUs (AMD EPYC).", "r²SCAN relaxation, 2 runs (spin-polarised, 6 steps): 12 s (5 atoms, 512 k-points) and 25 s (10 atoms, 200 k-points) on 16 vCPUs (AMD EPYC).", "r²SCAN single point, 8 runs (spin-polarised): from 12 s (5 atoms, 512 k-points, light settings) to 39 s (10 atoms, 256 k-points, light settings) on 4 vCPUs (AMD EPYC), summing to 3.2 min.", "r²SCAN single point, 4 runs (spin-polarised): from 10 s (10 atoms, 288 k-points, light settings) to 38 s (20 atoms, 128 k-points, light settings) on 16 vCPUs (AMD EPYC), summing to 97 s.", "r²SCAN single point with band energies (5 atoms, 972 k-points, bands at 210 k-points, spin-polarised): 15 s on 16 vCPUs (AMD EPYC).", "Together these used 58 vCPU-minutes."]}}